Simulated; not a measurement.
{"material": "amorphous SiO₂/largely crystalline HfO₂ with an oxide layer of 75% La and 25% Ac", "family": "dipole layers between amorphous silica and largely crystalline hafnia", "design": {"dopant": "Ac", "codopant": "La", "share": 75}, "added_cations_1e14_per_cm2": {"Ac": 1.81, "La": 5.44}, "method": "Learned potentials made this structure. NEP89 quenched the two films, and PET-MAD relaxed them, and then, with every mass set to 25 u, melted the middle of the stack at 5000 K, held it at 3200 K for 4.5 ps, cooled it to 1400 K in 9 ps and then to 100 K, and relaxed it. r²SCAN at 500 eV (PAW, Γ point, dipole correction) then relaxed it for up to 12 steps, towards 0.12 eV/Å. Atoms tagged 0 stayed where the potentials put them, and those tagged 2 moved as one body. The undoped stacks' and crystalline oxides' values were calculated beforehand in the DFT code, with the same PAW files. A threshold shift is the vacuum step of a blank, which is the same stack with a layer of HfO₂, less this stack's.", "check_against_measurements": "This method missed its check: for six elements, differences between mean shifts were 0.32 V off, where 0.25 was allowed and predicting no change gives 0.44. That supports a large change's direction, and not its size. The other quantities are unchecked. No measured shift was compared for Ac.", "limits": "There is no silicon channel, gate metal or fixed charge, and the layer was put at the interface by hand. The potentials have no explicit long-range electrostatics. PET-MAD's energies favour large dipoles more than r²SCAN's do, so it probably exaggerates differences between layers. The slab's free faces can set its gap. The melt's height is fixed by an assumed volume for each oxide, which the added thickness mostly repeats.", "note": "This is one small glass. Its step scatters from glass to glass by 0.6 to 1.2 V, depending on the layer, so only the mean of many is a prediction. A state's shares are as the DFT code divides it among the atoms, and another division would give other shares.", "zero_of_the_shifts": "The blank only adds HfO₂ to HfO₂, which should shift nothing, yet its vacuum step lies 0.26 ± 0.05 V from that of the stack with no layer, for an unknown cause. So the zero of these shifts is unsure by about that much, and those from the blank were mostly more negative than the measured ones.", "threshold_shift_of_all_cells_V": {"mean": -0.598, "standard_error": 0.068, "cells": 128, "mean_from_the_stack_with_no_layer": -0.333}, "r2SCAN": {"vacuum_step_hafnia_less_silica_eV": 0.0, "slab_gap_eV": 3.945, "highest_filled_state_shares": {"O": 0.96, "Si": 0.0, "Hf": 0.04, "La": 0.0, "Ac": 0.0}, "lowest_empty_state_shares": {"O": 0.63, "Si": 0.26, "Hf": 0.0, "La": 0.09, "Ac": 0.02}, "threshold_shift_V": -1.559, "largest_force_left_eV_per_angstrom": 0.782, "dopants": {"Ac": {"effective_coordination_number": 5.46, "oxygen_bond_angstrom": 2.48, "share_of_its_oxygens_on_Si": 0.33, "share_of_its_oxygens_on_Hf": 0.58}, "La": {"effective_coordination_number": 5.47, "oxygen_bond_angstrom": 2.424, "share_of_its_oxygens_on_Si": 0.61, "share_of_its_oxygens_on_Hf": 0.39}}, "Si_O_Si_bridges": 41, "oxygens_on_one_Si": 14, "O_O_bonds": 0}, "structure_from_the_learned_potentials": {"cell_angstrom": [10.5, 10.5, 29.0], "elements": "O O Si O O O O Si Si O O Si O O O Si O O Si Si Si O O Si O O O Si O O Si Si O O O O O Si Si O O O Si Si O O Si O O Si O O O O O O O O O Si O Si Si O O O O Si Si O O Si O Hf O Hf O Hf Hf O O Hf Hf O O O O Hf O O O O O O O Hf O Hf O Hf O Hf O O Hf O O Hf O O O Hf O Hf O O O O O Hf O O O Hf O O O O Hf Hf O Hf Hf Hf O O O Hf O O O O O Hf La O La O O O O La La O Ac La O O O Ac La O O O", "tags": "01110100010100111001001000001100110001001010111011101010000110101111011111221112112122221122211211111212211122222222111112111212122112122221122211111111111111111111", "positions_angstrom": [[2.293, 9.936, 6.982], [7.3, 9.704, 10.486], [4.02, 8.75, 14.419], [4.166, 2.309, 14.819], [10.026, 10.475, 7.187], [9.687, 8.826, 10.787], [7.614, 9.796, 5.878], [3.198, 8.731, 6.387], [0.568, 2.601, 8.455], [2.311, 0.568, 16.047], [9.346, 1.275, 5.09], [2.997, 1.179, 14.727], [1.461, 1.271, 8.462], [9.196, 4.045, 5.221], [5.996, 2.656, 11.079], [6.381, 6.58, 9.558], [7.97, 8.397, 12.69], [6.15, 9.936, 8.034], [1.002, 10.329, 7.881], [6.761, 4.082, 11.456], [3.392, 6.002, 7.263], [3.493, 7.612, 7.54], [0.376, 6.741, 9.587], [0.441, 7.893, 5.587], [5.853, 1.203, 6.072], [0.282, 7.858, 7.229], [1.754, 5.787, 7.33], [6.083, 5.442, 6.529], [7.793, 7.177, 10.126], [5.0, 0.261, 10.169], [0.398, 6.431, 8.039], [9.341, 2.633, 6.01], [3.149, 4.909, 10.804], [3.736, 2.546, 9.73], [2.081, 8.043, 5.315], [0.166, 2.857, 6.913], [4.703, 9.292, 5.906], [3.07, 4.026, 9.48], [6.062, 10.117, 6.417], [10.09, 9.16, 5.006], [0.4, 4.398, 11.66], [6.029, 2.026, 8.533], [4.238, 3.714, 15.721], [9.2, 10.286, 5.782], [1.182, 9.327, 9.242], [1.569, 3.77, 8.955], [0.62, 1.065, 12.854], [9.614, 5.577, 7.443], [9.977, 2.069, 12.27], [5.203, 1.932, 9.89], [9.962, 2.614, 9.641], [6.267, 6.156, 7.972], [3.79, 7.978, 13.023], [4.55, 5.86, 6.062], [1.701, 1.848, 13.894], [10.116, 6.56, 5.075], [7.469, 5.895, 5.756], [5.995, 3.833, 6.533], [8.076, 2.392, 6.99], [6.002, 9.553, 9.566], [2.839, 8.328, 15.448], [9.087, 5.544, 5.867], [9.85, 3.298, 11.148], [3.85, 4.76, 8.233], [10.409, 10.48, 13.837], [5.792, 3.687, 16.432], [5.42, 8.006, 9.764], [0.553, 8.215, 10.276], [6.465, 2.39, 7.015], [6.108, 5.274, 10.484], [8.334, 3.877, 11.115], [8.164, 8.45, 11.115], [6.224, 4.821, 20.301], [7.958, 0.973, 19.889], [4.454, 0.692, 21.985], [7.946, 1.953, 23.564], [9.359, 9.447, 16.11], [2.649, 3.529, 18.579], [0.894, 0.885, 19.867], [6.192, 3.104, 23.993], [8.318, 1.51, 15.041], [6.227, 8.909, 18.799], [9.692, 4.539, 22.461], [2.586, 7.269, 19.55], [4.454, 5.941, 21.979], [9.699, 0.663, 23.938], [0.943, 0.697, 21.98], [4.448, 7.201, 23.561], [9.687, 2.095, 20.144], [2.656, 10.1, 20.242], [9.702, 8.354, 23.991], [7.95, 8.669, 22.177], [4.451, 8.668, 22.172], [4.744, 10.272, 18.326], [0.859, 2.393, 18.284], [4.447, 1.953, 23.564], [8.274, 5.936, 15.665], [4.427, 6.289, 19.805], [5.483, 8.606, 15.11], [9.61, 3.553, 18.692], [0.249, 7.53, 17.089], [0.944, 1.954, 23.562], [0.572, 10.243, 18.14], [0.943, 3.421, 22.171], [0.946, 7.204, 23.557], [7.838, 10.16, 18.31], [9.637, 10.019, 20.256], [9.492, 8.872, 18.228], [6.203, 0.663, 23.935], [4.446, 3.415, 22.169], [2.696, 5.912, 23.923], [9.699, 9.791, 22.464], [7.942, 5.947, 21.98], [2.695, 4.534, 22.458], [7.944, 3.42, 22.173], [0.938, 5.944, 21.977], [6.211, 2.081, 20.128], [2.594, 2.077, 20.059], [7.947, 2.392, 18.299], [6.177, 3.528, 18.664], [2.679, 4.821, 20.246], [2.696, 8.351, 23.989], [4.82, 7.605, 18.028], [4.394, 1.006, 19.901], [9.654, 4.839, 20.33], [6.197, 5.912, 23.937], [6.182, 7.375, 20.183], [6.196, 8.353, 23.994], [10.123, 5.675, 16.334], [6.202, 9.787, 22.466], [7.954, 0.696, 21.982], [0.933, 6.191, 19.887], [7.924, 6.256, 19.832], [6.195, 4.538, 22.463], [6.241, 10.085, 20.414], [9.694, 3.105, 23.991], [2.696, 0.662, 23.931], [7.948, 7.201, 23.565], [2.695, 3.103, 23.989], [7.727, 7.623, 18.123], [4.408, 2.489, 18.465], [0.949, 8.671, 22.167], [9.693, 5.913, 23.933], [2.7, 9.787, 22.464], [7.687, 3.641, 14.9], [4.602, 5.035, 18.301], [10.469, 1.319, 16.182], [1.524, 7.881, 11.527], [9.759, 3.661, 16.467], [2.872, 3.643, 16.582], [6.627, 4.322, 13.016], [5.862, 6.338, 16.316], [3.179, 9.528, 11.415], [1.547, 0.405, 11.739], [7.654, 9.876, 14.536], [0.581, 8.384, 14.789], [0.732, 5.025, 18.241], [9.777, 7.351, 19.676], [0.565, 6.068, 14.656], [2.763, 9.059, 17.827], [2.083, 5.573, 12.578], [4.321, 5.135, 14.95], [7.925, 4.922, 18.33], [3.702, 10.375, 13.915]]}, "structure_after_r2SCAN": {"cell_angstrom": [10.5, 10.5, 29.0], "elements": "O O Si O O O O Si Si O O Si O O O Si O O Si Si Si O O Si O O O Si O O Si Si O O O O O Si Si O O O Si Si O O Si O O Si O O O O O O O O O Si O Si Si O O O O Si Si O O Si O Hf O Hf O Hf Hf O O Hf Hf O O O O Hf O O O O O O O Hf O Hf O Hf O Hf O O Hf O O Hf O O O Hf O Hf O O O O O Hf O O O Hf O O O O Hf Hf O Hf Hf Hf O O O Hf O O O O O Hf La O La O O O O La La O Ac La O O O Ac La O O O", "tags": "01110100010100111001001000001100110001001010111011101010000110101111011111221112112122221122211211111212211122222222111112111212122112122221122211111111111111111111", "positions_angstrom": [[2.293, 9.936, 6.982], [6.927, 9.664, 10.716], [3.331, 9.2, 14.052], [3.255, 2.669, 14.627], [10.026, 10.475, 7.187], [9.363, 8.909, 10.314], [7.614, 9.796, 5.878], [3.198, 8.731, 6.387], [0.568, 2.601, 8.455], [1.373, 0.859, 15.741], [9.346, 1.275, 5.09], [2.122, 1.521, 14.493], [1.461, 1.271, 8.462], [9.196, 4.045, 5.221], [5.839, 2.661, 11.075], [6.157, 6.603, 9.535], [8.143, 8.361, 12.652], [6.15, 9.936, 8.034], [1.002, 10.329, 7.881], [6.511, 4.187, 11.266], [3.392, 6.002, 7.263], [3.493, 7.612, 7.54], [0.335, 6.784, 9.582], [0.441, 7.893, 5.587], [5.853, 1.203, 6.072], [0.282, 7.858, 7.229], [1.754, 5.787, 7.33], [6.083, 5.442, 6.529], [7.537, 7.138, 10.204], [4.801, 0.308, 10.041], [0.398, 6.431, 8.039], [9.341, 2.633, 6.01], [2.97, 5.019, 10.788], [3.648, 2.6, 9.71], [2.081, 8.043, 5.315], [0.166, 2.857, 6.913], [4.703, 9.292, 5.906], [2.996, 4.108, 9.507], [6.062, 10.117, 6.417], [10.09, 9.16, 5.006], [0.004, 4.499, 11.364], [6.029, 2.026, 8.533], [3.094, 4.146, 15.371], [9.2, 10.286, 5.782], [1.138, 9.342, 9.222], [1.523, 3.79, 8.937], [-0.106, 1.347, 12.565], [9.614, 5.577, 7.443], [9.235, 2.301, 11.977], [5.108, 1.965, 9.83], [9.802, 2.646, 9.446], [6.267, 6.156, 7.972], [3.693, 8.691, 12.58], [4.55, 5.86, 6.062], [0.9, 2.196, 13.591], [10.116, 6.56, 5.075], [7.469, 5.895, 5.756], [5.995, 3.833, 6.533], [8.076, 2.392, 6.99], [5.794, 9.547, 9.551], [2.011, 8.595, 14.723], [9.087, 5.544, 5.867], [9.435, 3.461, 10.842], [3.85, 4.76, 8.233], [9.657, 10.786, 13.533], [4.571, 4.252, 16.157], [5.224, 8.012, 9.619], [0.32, 8.292, 10.21], [6.465, 2.39, 7.015], [5.704, 5.301, 10.359], [7.966, 4.077, 10.583], [8.0, 8.438, 11.056], [4.956, 5.194, 19.865], [6.708, 1.285, 19.403], [3.162, 1.059, 21.515], [6.654, 2.321, 23.094], [8.238, 9.668, 15.591], [1.462, 3.877, 18.169], [-0.331, 1.186, 19.396], [4.9, 3.472, 23.522], [7.386, 1.738, 14.617], [4.978, 9.248, 18.306], [8.4, 4.906, 21.991], [1.339, 7.6, 19.117], [3.162, 6.309, 21.509], [8.407, 1.03, 23.468], [-0.349, 1.064, 21.51], [3.156, 7.568, 23.091], [8.418, 2.427, 19.67], [1.38, 10.436, 19.752], [8.41, 8.722, 23.521], [6.658, 9.037, 21.707], [3.159, 9.036, 21.702], [3.471, 10.514, 17.86], [-0.364, 2.683, 17.862], [3.155, 2.321, 23.094], [7.401, 6.233, 15.36], [3.172, 6.646, 19.381], [4.676, 9.063, 14.959], [8.373, 3.847, 18.246], [-0.787, 7.791, 16.581], [-0.348, 2.322, 23.092], [-0.649, 10.518, 17.662], [-0.349, 3.788, 21.701], [-0.347, 7.572, 23.087], [6.627, 10.449, 17.831], [8.383, 10.377, 19.8], [8.28, 9.161, 17.637], [4.911, 1.031, 23.465], [3.154, 3.783, 21.699], [1.404, 6.279, 23.453], [8.407, 10.158, 21.994], [6.65, 6.314, 21.51], [1.403, 4.902, 21.988], [6.652, 3.787, 21.703], [-0.354, 6.312, 21.507], [4.94, 2.398, 19.684], [1.371, 2.429, 19.63], [6.67, 2.735, 17.815], [4.872, 3.865, 18.288], [1.323, 5.15, 19.851], [1.404, 8.719, 23.519], [3.641, 7.807, 17.571], [3.119, 1.289, 19.406], [8.371, 5.189, 19.843], [4.905, 6.279, 23.467], [4.965, 7.737, 19.722], [4.904, 8.721, 23.524], [9.284, 5.89, 15.859], [4.91, 10.154, 21.996], [6.662, 1.064, 21.512], [-0.308, 6.523, 19.44], [6.677, 6.591, 19.363], [4.903, 4.906, 21.993], [4.978, 10.418, 19.926], [8.402, 3.473, 23.521], [1.404, 1.03, 23.461], [6.656, 7.569, 23.095], [1.403, 3.47, 23.519], [6.468, 7.919, 17.596], [3.162, 2.724, 17.942], [-0.344, 9.038, 21.697], [8.401, 6.28, 23.463], [1.407, 10.154, 21.994], [6.596, 3.801, 14.911], [3.155, 5.225, 18.049], [9.494, 1.552, 15.743], [1.076, 8.167, 11.604], [8.673, 3.898, 16.072], [1.656, 4.094, 16.113], [6.467, 4.536, 12.794], [5.103, 6.766, 15.956], [2.654, 10.1, 11.171], [0.823, 0.719, 11.441], [6.742, 10.2, 13.89], [-0.432, 8.53, 14.137], [-0.445, 5.308, 17.813], [8.525, 7.671, 19.119], [-0.227, 6.225, 14.211], [1.541, 9.229, 17.249], [1.576, 5.69, 12.469], [3.203, 5.397, 14.347], [6.576, 5.252, 17.866], [2.949, 10.829, 13.665]]}, "run_times": ["melt and quench of 2 cells with the learned potential PET-MAD, 64 runs (164 atoms): 1,995 to 6,386 s each on 4 vCPUs (AMD EPYC, Intel Xeon).", "r²SCAN relaxation, 128 runs (164 atoms): 280 to 3,078 s each on 16 vCPUs (AMD EPYC, Intel Xeon).", "HSE06 single point, 4 runs (164 atoms): 790 to 1,304 s each on 16 vCPUs (AMD EPYC, Intel Xeon)."]}